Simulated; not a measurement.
{"formula": "TiMnAu4", "space_group": "P4/mmm", "property": "orbital make-up of the electronic states", "method": {"name": "r²SCAN, with Löwdin's projections of the states", "program": "our DFT code", "known_error": "In our tests on 61 crystals, our DFT code and VASP agreed within 0.05 eV on a centre and 1 point on a share nine times in ten, but another choice of orbitals often changes a share by 10 to 60% of itself, and typically moves a centre by 0.1 eV, or by 0.3 for an early metal's d and 0.7 for a metal's p."}, "notes": ["Our DFT code projects the states on free atoms' orbitals, made orthogonal by Löwdin's method, and our own script averages over energy, so counts and shares are approximate.", "A shell's centre is the mean energy of the middle 80% of its filled states, over all its element's atoms, and its marks are the means around their 10% and 90% points. Its count includes its share of the bonds, so a formally empty shell has one too.", "Energies are from the Fermi level, and states are counted down to −12 eV, or −17 for Ti 3d. A shell may have gaps between its marks, so its centre is a mean and needn't be a level. Weight in a distant band can pull a mark far out, and the centre too.", "Densities of states are of both spins, and are converged to about 5%, except beside narrow peaks and in dips. Those at the Fermi level are averaged over about 0.1 eV, so beside a steep edge they take in its tail.", "The rest of the states lies in shells that aren't named, such as most elements' outer s, or in no orbital, as between the atoms. Most metals' empty p shells aren't projected on, so their neighbours' counts and shares take in part of that weight.", "These states are calculated without spin–orbit coupling, which would split Au 5d.", "The remaining notes are on the crystal's structure and ground state.", "r²SCAN can give a metal moments that are too large, or that the real one lacks, and can choose the wrong order."], "structure": {"cell": {"a": 3.417, "c": 8.679}, "sites": [["Ti", "1a", 0, 0, 0], ["Mn", "1d", 0.5, 0.5, 0.5], ["Au", "2g", 0, 0, 0.3382], ["Au", "2h", 0.5, 0.5, 0.1641]], "relaxed_in": "r²SCAN", "starting_structure": "a calculated one from the Alexandria database"}, "values": {"filled_shells": {"Ti 3d": {"electrons_per_atom": 2.9, "centre_eV": -2.05, "lower_mark_eV": -6.1, "upper_mark_eV": -0.2}, "Mn 3d": {"electrons_per_atom": 5.5, "centre_eV": -3.34, "lower_mark_eV": -5.5, "upper_mark_eV": -1.8}, "Au 5d": {"electrons_per_atom": 9.7, "centre_eV": -4.96, "lower_mark_eV": -6.6, "upper_mark_eV": -3.1}}, "states_at_the_fermi_level_per_eV_per_atom": 0.43, "mean_states_per_eV_per_atom_in_ranges_from_the_fermi_level": {"−1.5 to 0 eV": 0.42, "−0.3 to 0 eV": 0.47, "0 to 0.3 eV": 0.43, "0 to 1.5 eV": 0.69}, "shares_at_the_fermi_level_percent": {"Ti 3d": 55, "Au 5d": 10, "Mn 3d": 5, "the rest": 30}, "states_at_the_fermi_level_per_eV_per_atom_of_its_element": {"Ti 3d": 1.42, "Mn 3d": 0.13, "Au 5d": 0.062}}, "ground_state": {"method": "r²SCAN", "program": "our DFT code", "energy_above_hull_meV_per_atom": 16, "magnetic_order": "ferrimagnetic"}, "notes_on_the_results": {"notes": ["Within 1.5 eV of the Fermi level the density of states, per eV and atom and averaged over about 0.1 eV, is highest (1.34) at +1.15 eV. Within 1.5 eV of the Fermi level it is lowest (0.32) at −1.30 eV."]}, "run_times": {"this_property": ["Our DFT code, r²SCAN single point with density of states (6 atoms, 400 k-points, 2,888-point k-mesh for the density of states, spin-polarised): 23 s on 16 vCPUs (AMD EPYC)."]}}